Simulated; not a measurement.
{"formula": "BaMgSnSb2", "space_group": "Cmc2_1", "property": "orbital make-up of the electronic states", "method": {"name": "r²SCAN+rVV10, with Löwdin's projections of the states", "program": "our DFT code", "known_error": "In our tests on 61 crystals, our DFT code and VASP agreed within 0.05 eV on a centre and 1 point on a share nine times in ten, but another choice of orbitals often changes a share by 10 to 60% of itself, and typically moves a centre by 0.1 eV, or by 0.3 for an early metal's d and 0.7 for a metal's p."}, "notes": ["Our DFT code projects the states on free atoms' orbitals, made orthogonal by Löwdin's method, and our own script averages over energy, so counts and shares are approximate.", "A shell's centre is the mean energy of the middle 80% of its filled states, over all its element's atoms, and its marks are the means around their 10% and 90% points. Its count includes its share of the bonds, so a formally empty shell has one too.", "Energies are from the Fermi level, and states are counted down to −17 eV. A shell may have gaps between its marks, so its centre is a mean and needn't be a level. Weight in a distant band can pull a mark far out, and the centre too.", "Densities of states are of both spins, and are converged to about 5%, except beside narrow peaks and in dips. Those at the Fermi level are averaged over about 0.1 eV, so beside a steep edge they take in its tail.", "The rest of the states lies in shells that aren't named, such as most elements' outer s, or in no orbital, as between the atoms. Most metals' empty p shells aren't projected on, so their neighbours' counts and shares take in part of that weight.", "The empty d shell of Ba is projected on for the shares, and not for the counts.", "The d shell of Ba is wide enough to take in part of the neighbours' states, so its weight at the Fermi level can be too high.", "These states are calculated without spin–orbit coupling, which would split Ba 5p, Sb 5p and Sn 5p."], "values": {"filled_shells": {"Ba 5p": {"electrons_per_atom": 6.0, "centre_eV": -14.26, "lower_mark_eV": -14.4, "upper_mark_eV": -14.1}, "Sn 5s": {"electrons_per_atom": 1.8, "centre_eV": -6.75, "lower_mark_eV": -10.4, "upper_mark_eV": -1.4}, "Sn 5p": {"electrons_per_atom": 2.3, "centre_eV": null, "lower_mark_eV": null, "upper_mark_eV": -1.3}, "Sb 5s": {"electrons_per_atom": 1.8, "centre_eV": -9.36, "lower_mark_eV": -10.6, "upper_mark_eV": -6.0}, "Sb 5p": {"electrons_per_atom": 4.3, "centre_eV": -2.51, "lower_mark_eV": -5.1, "upper_mark_eV": -1.2}}, "states_at_the_fermi_level_per_eV_per_atom": 0.083, "mean_states_per_eV_per_atom_in_ranges_from_the_fermi_level": {"−1.5 to 0 eV": 0.28, "−0.3 to 0 eV": 0.1, "0 to 0.3 eV": 0.077, "0 to 1.5 eV": 0.42}, "shares_at_the_fermi_level_percent": {"Sb 5p": 30, "Sn 5p": 29, "Ba 5d": 20, "Sn 5s": 9, "Sb 5s": 6, "the rest": 7}, "states_at_the_fermi_level_per_eV_per_atom_of_its_element": {"Ba 5d": 0.084, "Sn 5s": 0.036, "Sn 5p": 0.12, "Sb 5s": 0.012, "Sb 5p": 0.062}}, "structure": {"cell": {"a": 4.845, "b": 18.042, "c": 7.518}, "sites": [["Ba", "4a", 0, 0.186, 0], ["Mg", "4a", 0, 0.4005, 0.1082], ["Sn", "4a", 0, 0.0266, 0.3012], ["Sb", "4a", 0, 0.1722, 0.5026], ["Sb", "4a", 0, 0.4515, 0.4742]], "relaxed_in": "r²SCAN+rVV10", "starting_structure": "a calculated one from the Open Quantum Materials Database"}, "ground_state": {"method": "r²SCAN+rVV10", "program": "our DFT code", "energy_above_hull_meV_per_atom": 78, "magnetic_order": "none"}, "notes_on_the_results": {"notes": ["Part of Sn 5p lies far down, among the s bands, which pull its lower mark down to −9.4 eV, and can pull its centre too, which comes out at −3.60 eV, so neither is given as a value.", "Within 1.5 eV of the Fermi level the density of states, per eV and atom and averaged over about 0.1 eV, is highest (0.78) at +0.95 eV. Within 1.5 eV of the Fermi level it is lowest (0.074) at +0.20 eV."]}, "run_times": {"this_property": ["Our DFT code, r²SCAN+rVV10 single point with density of states, 2 runs (10 atoms, 320 k-points, 1,764-point k-mesh for the density of states): 83 s to 2.3 min each on 16 vCPUs (AMD EPYC).", "Of these, the runs added for the analysis of the shells (methods run: r²SCAN+rVV10) used 37 vCPU-minutes.", "Of these, the runs added for the analysis of the Fermi level (methods run: r²SCAN+rVV10) used 22 vCPU-minutes.", "A calculation may also rest on runs that weren't added for it."]}}